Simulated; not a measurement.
{"formula": "BaRh6Ge3Si", "space_group": "P-6m2", "property": "optical response and colour of a metal", "method": {"name": "r²SCAN", "program": "dft", "known_error": "In our tests on 21 metals, its reflectance near 633 nm missed the measured one by 4 percentage points in the median, but by 19 to 28 in copper, TiN and AuAl₂, and in an earlier test by 38 in VN."}, "notes": ["The spectrum is that of independent particles, without local fields or spin–orbit coupling. The free electrons' damping isn't calculated, but taken as 0.1 eV. The transitions between bands are smeared by 0.1 eV, and their lifetimes, which would smooth peaks and dips, are left out.", "A reflectance is a flat surface's at normal incidence, and the colour is that of its mirror reflection in daylight. They and ε are means over polarisations. The film is free-standing and has that mean ε, and the sunlight is AM1.5G. The sphere is far smaller than the wavelength, and a value for a range is a mean over photon energy.", "The lowest plasmon is taken as the first energy at which ε₁ rises through zero with an ε₂ under 2, or under 5 if that zero is sharp. The strongest peak of energy loss can lie far higher. Over 8 eV ε₁ often grazes zero, so the plasmon can be many eV wide, and another zero could have counted. Its energy hasn't been tested against measurement."], "structure": {"cell": {"a": 7.218, "c": 3.857}, "sites": [["Ba", "1a", 0, 0, 0], ["Rh", "3j", 0.5305, 0.4695, 0], ["Rh", "3k", 0.2065, 0.7935, 0.5], ["Ge", "3k", 0.7971, 0.2029, 0.5], ["Si", "1c", "1/3", "2/3", 0]], "relaxed_in": "r²SCAN", "starting_structure": "a guess, made by putting other elements into another crystal's structure, and relaxing or resizing it with learned potentials"}, "values": {"unscreened_plasma_energy_of_free_electrons_eV": 3.09, "least_unscreened_plasma_energy_over_polarisations_eV": 3.01, "polarisation_of_plasmon_and_onset": "none, as they are those of the mean ε", "lowest_plasmon_eV": 17.43, "interband_onset_eV": null, "reflectance_percent": {"450 nm": 49, "550 nm": 54, "633 nm": 57, "650 nm": 57}, "permittivity_at_633_nm": {"ε1": 0.5, "ε2": 25}, "interband_ε2": {"0.5 eV": 37, "0.75 eV": 47, "1 eV": 36, "1.25 eV": 27, "1.5 eV": 26, "2 eV": 24, "3 eV": 14, "5 eV": 7.9}, "colour_CIELAB": {"L*": 79, "a*": 0, "b*": 6, "C*": 6}, "sunlight_absorbed_by_an_opaque_piece_percent": 44, "daylight_through_a_10_nm_film_percent": 22, "width_of_hyperbolic_range_eV": 0.0, "absorption_of_a_small_sphere_in_water_um2_per_um3": {"400 to 700 nm": 15, "700 to 1350 nm": 4.4}, "mean_interband_ε2_from_800_to_2500_nm": 35}, "ground_state": {"method": "r²SCAN", "program": "dft", "energy_above_hull_meV_per_atom": 0, "magnetic_order": "none"}, "notes_on_the_results": {"notes": ["The free electrons' plasma energy is 3.09 eV (3.0 across c and 3.2 along c). The mean ε₁ first rises through zero at 0.44 eV, but with an ε₂ of 47 that is too damped to count as a plasmon. The lowest zero that is sharp, or has little loss, is the plasmon at 17.43 eV.", "Up to 8 eV, the mean ε₂ of the transitions between bands has a local peak of 47 at 0.8 eV. It is already over 1 at 0.3 eV, the lowest energy that is looked at, so no onset is given. A clear window, in which it stays under 1 just above the plasmon, is looked for only where the plasmon lies under 5 eV.", "At 633 nm, by axis, ε is −2.3 + 24i across c and 6.1 + 26i along c. Depending on the polarisation, it reflects 58% across c and 55% along c, a contrast of 4 points by the unrounded values.", "The absorption of a small sphere of it in water has no strong, clear peak between 0.5 and 5 eV, but rises to 57 μm² per μm³ by 5 eV. The sphere's plasmon needs ε₁ near −3.5 and a small ε₂.", "From 4.45 eV to 6.42 eV, ε₁ is negative for one polarisation and positive for another, and that is the widest of several such stretches. But to count as hyperbolic it has to be larger in size than ε₂ in both, and no such range is 0.05 eV wide. Within that stretch it comes nearest at 6.10 eV, where ε is 0.97 + 6.3i across c and −0.84 + 5.5i along c."]}, "run_times": {"this_property": ["r²SCAN single point with independent-particle optics (11 atoms, 396 k-points, 168 bands, k·p interpolation between the k-points): 2.1 min on 4 vCPUs (AMD EPYC)."]}}